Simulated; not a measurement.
{"formula": "Ba2InO", "space_group": "Cmcm", "property": "band gap", "method": {"name": "HSE06, without phonons or spin–orbit coupling, but for the values that name the coupling", "program": "dft", "known_error": "In our tests HSE06 closed several narrow gaps, of up to 0.3 eV, and an optical one of 0.75 eV. A zero can also be false where the real crystal has a lower symmetry."}, "notes": ["The calculation keeps the crystal's symmetry, so it could miss a gap that needs orbitals or charges to order, or atoms to pair."], "structure": {"cell": {"a": 4.02, "b": 21.277, "c": 5.376}, "sites": [["Ba", "4c", 0, 0.1053, 0.25], ["Ba", "4c", 0, 0.2891, 0.25], ["In", "4c", 0, 0.4596, 0.25], ["O", "4c", 0, 0.7093, 0.25]], "relaxed_in": "r²SCAN+rVV10", "starting_structure": "a calculated one from the Alexandria database"}, "values": {"band_gap_eV": 0.0, "band_gap_with_spin_orbit_eV": 0.0}, "ground_state": {"method": "r²SCAN+rVV10", "program": "dft", "energy_above_hull_meV_per_atom": 96, "band_gap_eV": 0.0, "magnetic_order": "none"}, "notes_on_the_results": {"notes": ["When HSE06 is made self-consistent with spin–orbit coupling, there is still no gap."]}, "run_times": {"this_property": ["HSE06 single point with band energies (8 atoms, 100 k-points, bands at 6 k-points): 2.6 min on 16 vCPUs (AMD EPYC).", "r²SCAN+SOC single point with band energies (8 atoms, 120 k-points, with a search for the band edges over many further k-points): 18 s on 16 vCPUs (AMD EPYC).", "HSE06+SOC single point with band energies (8 atoms, 100 k-points, bands at 4 k-points): 97 min on 16 vCPUs (AMD EPYC).", "r²SCAN single point, 2 runs (8 atoms): 10 s (48 k-points) and 23 s (384 k-points) on 4 vCPUs (AMD EPYC).", "r²SCAN single point with band energies (8 atoms, 200 k-points, bands at 186 k-points): 11 s on 16 vCPUs (AMD EPYC).", "Together these used 27 vCPU-hours."]}}